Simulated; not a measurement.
{"formula": "Ca2AlTiSi2O9F", "space_group": "P1", "property": "spin–orbit splittings at the band edges", "method": {"name": "r²SCAN with spin–orbit coupling", "program": "dft", "known_error": "In our tests on 11 semiconductors with no atom heavier than tellurium, r²SCAN's split-off energies were typically 5% under the measured ones (in Carrier and Wei, arXiv:cond-mat/0403409), while its gaps are usually too narrow, and its spin splittings have had only one test against measurement (Sakano et al., arXiv:1205.3005)."}, "notes": ["The bands, and so the gap, were made self-consistent with spin–orbit coupling, with no atom moved.", "Coordinates of k are in the reciprocal axes of the conventional cell.", "The remaining notes are on the crystal's structure and ground state.", "In a wide-gap oxide of Ti, V, Nb, Ta, Mo or W, the gap in r²SCAN is typically 0 to 15% below the measured edge of absorption, by our tests."], "caution": "The crystal's structure or ground state is in some doubt; see the notes after the results.", "structure": {"cell": {"a": 5.358, "b": 5.423, "c": 7.043, "alpha": 104.78, "beta": 104.12, "gamma": 105.8}, "sites": [["Ca", "1a", 0, 0, 0], ["Ca", "1a", 0.3387, 0.6746, 0.5297], ["Al", "1a", 0.6697, 0.3357, 0.7703], ["Ti", "1a", 0.6754, 0.3291, 0.2452], ["Si", "1a", 0.3473, 0.6474, 0.0104], ["Si", "1a", 0.9886, 0.0255, 0.5226], ["O", "1a", 0.0405, 0.5762, 0.8498], ["O", "1a", 0.2966, 0.0979, 0.6802], ["O", "1a", 0.3574, 0.4466, 0.1506], ["O", "1a", 0.4187, 0.9559, 0.1724], ["O", "1a", 0.5619, 0.6423, 0.8804], ["O", "1a", 0.7423, 0.2687, 0.0132], ["O", "1a", 0.772, 0.0322, 0.6495], ["O", "1a", 0.9148, 0.7136, 0.3686], ["O", "1a", 0.983, 0.2259, 0.3832], ["F", "1a", 0.5948, 0.4032, 0.5255]], "relaxed_in": "r²SCAN", "starting_structure": "a calculated one from the Materials Project"}, "values": {"r²SCAN_gap_without_the_coupling_eV": 3.87, "r²SCAN_gap_with_the_coupling_eV": 3.87, "valence_top_at": "Γ", "conduction_bottom_at": "zone-boundary point k = (0.5, 0, 0)", "valence_spin_splitting_meV": 0, "valence_spin_splitting_coefficient_α_eV_Å": "under 0.05", "conduction_spin_splitting_meV": 0, "conduction_spin_splitting_coefficient_α_eV_Å": "under 0.05"}, "ground_state": {"method": "r²SCAN", "program": "dft", "energy_above_hull_meV_per_atom": 0, "magnetic_order": "none"}, "notes_on_the_results": {"notes": ["Without the coupling, neither edge is a threefold level that lies clear of the other bands, so no split-off energy is given.", "Spins at the valence edge: the band's two branches lie within 1 meV of each other. Near Γ they have no splitting that is linear in k, or one with a coefficient under 0.05 eV Å.", "Spins at the conduction edge: the band's two branches lie within 1 meV of each other. Near the zone-boundary point k = (0.5, 0, 0) they have no splitting that is linear in k, or one with a coefficient under 0.05 eV Å. The fit gives about 0.007, which is too small to be resolved here.", "The remaining notes are on the crystal's structure and ground state.", "Learned potentials relaxed some other structures of this formula and put them higher, and DFT didn't calculate them, so one may still be lower."]}, "run_times": {"this_property": ["r²SCAN+SOC single point with band energies (16 atoms, 60 k-points, with a search for the band edges over many further k-points): 54 s on 16 vCPUs (AMD EPYC)."]}}